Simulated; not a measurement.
{"formula": "Fe3O4", "space_group": "Fd-3m", "property": "the elastic constants, and the bulk, shear and Young's moduli", "method": {"name": "small strains, starting from the crystal as relaxed in revPBE", "program": "our DFT code", "run_in": "revPBE", "as_run": ["Our DFT code strained the relaxed crystal, in revPBE."], "in_general": "The cell is strained slightly along each independent direction, its atoms are relaxed, and the elastic constants are read from the stresses, in the ground state's own method and magnetic order. The moduli are Hill's means for a dense polycrystal at 0 K. They say how a perfect crystal gives at first, and nothing of when it yields or breaks. Our DFT code, VASP or ABINIT gives the forces and stresses, and our own scripts fit the constants to them. Outside our DFT code they also relax the atoms, and they correct VASP's stress for its cutoff.", "caveats": ["The ground state's runs didn't search the filling of the open d or f shell, so a state of lower energy, perhaps with a gap, may have been missed."]}, "notes": ["Our DFT code strained the relaxed crystal, in revPBE."], "structure": {"origin_choice": 2, "cell": {"a": 8.457}, "sites": [["Fe", "8a", 0.125, 0.125, 0.125], ["Fe", "16d", 0.5, 0.5, 0.5], ["O", "32e", 0.2545, 0.2545, 0.2545]], "relaxed_in": "revPBE", "starting_structure": "a measured one from the Crystallography Open Database"}, "values": {"bulk_modulus_in_GPa": 159, "shear_modulus_in_GPa": 52, "Young's_modulus_in_GPa": 140}, "notes_on_the_results": {"notes": ["Elastic constants in GPa (atoms relaxed under strains of about 2%): C₁₁ = 217, C₁₂ = 130, C₄₄ = 57.9.", "A polycrystal, by Hill's mean: bulk modulus 159 GPa, shear modulus 51.7 GPa, Young's modulus 140 GPa, Poisson's ratio 0.35."]}, "run_times": {"this_calculation": ["Our DFT code, revPBE relaxation in a fixed cell for the elastic constants, 3 runs (14 atoms, 12×12×12 k-mesh, spin-polarised): from 11 s (1 step) to 5.2 min (5 steps) on 16 vCPUs, summing to 9.5 min."]}}